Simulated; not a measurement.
{"formula": "Sc2RhGa2", "space_group": "P4/mbm", "property": "plasma frequency and Fermi velocity", "method": {"name": "r²SCAN", "program": "The DFT code and BoltzTraP2 26.3.1", "known_error": "In our tests on 28 metals, its plasma frequencies missed the measured ones by 13% in the median and were mostly too high, most of all in the magnets Fe and FeSn, at 1.7 and 2.6 times the measured."}, "notes": ["BoltzTraP2 interpolated the bands from 768 irreducible k-points. The sums over the Fermi surface are at 300 K, without spin–orbit coupling. The plasma frequency is Drude's, unscreened. All electrons are taken to have one mean free path λ, which isn't calculated. Correlations that make electrons heavier are left out."], "structure": {"cell": {"a": 6.71, "c": 3.9}, "sites": [["Sc", "4g", 0.1728, 0.6728, 0], ["Rh", "2b", 0, 0, 0.5], ["Ga", "4h", 0.3675, 0.8675, 0.5]], "relaxed_in": "r²SCAN", "starting_structure": "a calculated one from the Alexandria database"}, "values": {"plasma_frequency_eV": 3.34, "rms_fermi_velocity_1e5_m_per_s": 3.98, "resistivity_times_mean_free_path_1e-16_ohm_m2": 18.2, "lowest_plasma_frequency_eV": 2.05, "highest_plasma_frequency_eV": 4.99, "resistivity_times_mean_free_path_along_best_axis_1e-16_ohm_m2": 8.3, "resistivity_times_mean_free_path_along_worst_axis_1e-16_ohm_m2": 45.5}, "ground_state": {"method": "r²SCAN", "program": "dft", "energy_above_hull_meV_per_atom": 82, "magnetic_order": "none"}, "notes_on_the_results": {"notes": ["The plasma frequency is 2.05 eV in the ab plane and 4.99 along c, with a root mean square of 3.34. On their own k-mesh, these sums have 0.47 states per eV and atom at the Fermi level.", "The resistivity times λ is 45.5 × 10⁻¹⁶ Ω m² in the ab plane and 8.30 along c, with a harmonic mean of 18.2."]}, "run_times": {"this_property": ["r²SCAN single point with band energies (10 atoms, 250 k-points, bands at 54 k-points): 21 s on 4 vCPUs (Intel Xeon).", "r²SCAN single point with band energies, 6 runs (10 atoms, 250 k-points): from 11 s (bands at 125 k-points) to 25 s (bands at 768 k-points) on 16 vCPUs (Intel Xeon), summing to 1.8 min.", "BoltzTraP2, band interpolation and Boltzmann transport, 4 runs (10 atoms, 8 bands): from 4 s (54 irreducible k-points) to 9 s (768 irreducible k-points) on 4 vCPUs (AMD EPYC), summing to 24 s.", "Together these used 32 vCPU-minutes."]}}